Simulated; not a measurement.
{"formula": "Ti3Mn2Au", "space_group": "P4/mmm", "property": "orbital make-up of the electronic states", "method": {"name": "r²SCAN, with Löwdin's projections of the states", "program": "our DFT code", "known_error": "In our tests on 61 crystals, our DFT code and VASP agreed within 0.05 eV on a centre and 1 point on a share nine times in ten, but another choice of orbitals often changes a share by 10 to 60% of itself, and typically moves a centre by 0.1 eV, or by 0.3 for an early metal's d and 0.7 for a metal's p."}, "notes": ["Our DFT code projects the states on free atoms' orbitals, made orthogonal by Löwdin's method, and our own script averages over energy, so counts and shares are approximate.", "A shell's centre is the mean energy of the middle 80% of its filled states, over all its element's atoms, and its marks are the means around their 10% and 90% points. Its count includes its share of the bonds, so a formally empty shell has one too.", "Energies are from the Fermi level, and states are counted down to −12 eV, or −17 for Ti 3d. A shell may have gaps between its marks, so its centre is a mean and needn't be a level. Weight in a distant band can pull a mark far out, and the centre too.", "Densities of states are of both spins, and are converged to about 5%, except beside narrow peaks and in dips. Those at the Fermi level are averaged over about 0.1 eV, so beside a steep edge they take in its tail.", "The rest of the states lies in shells that aren't named, such as most elements' outer s, or in no orbital, as between the atoms. Most metals' empty p shells aren't projected on, so their neighbours' counts and shares take in part of that weight.", "These states are calculated without spin–orbit coupling, which would split Au 5d.", "The remaining notes are on the crystal's structure and ground state.", "r²SCAN can give a metal moments that are too large, or that the real one lacks, and can choose the wrong order."], "structure": {"cell": {"a": 3.036, "c": 10.021}, "sites": [["Ti", "1a", 0, 0, 0], ["Ti", "2g", 0, 0, 0.313], ["Mn", "2h", 0.5, 0.5, 0.1548], ["Au", "1d", 0.5, 0.5, 0.5]], "relaxed_in": "r²SCAN", "starting_structure": "a calculated one from the Open Quantum Materials Database"}, "values": {"filled_shells": {"Ti 3d": {"electrons_per_atom": 2.9, "centre_eV": -1.72, "lower_mark_eV": -4.2, "upper_mark_eV": -0.4}, "Mn 3d": {"electrons_per_atom": 5.8, "centre_eV": -2.23, "lower_mark_eV": -3.4, "upper_mark_eV": -0.6}, "Au 5d": {"electrons_per_atom": 9.6, "centre_eV": -5.32, "lower_mark_eV": -6.3, "upper_mark_eV": -3.7}}, "states_at_the_fermi_level_per_eV_per_atom": 0.77, "mean_states_per_eV_per_atom_in_ranges_from_the_fermi_level": {"−1.5 to 0 eV": 0.92, "−0.3 to 0 eV": 0.84, "0 to 0.3 eV": 0.79, "0 to 1.5 eV": 1.03}, "shares_at_the_fermi_level_percent": {"Ti 3d": 49, "Mn 3d": 28, "Au 5d": 2, "the rest": 21}, "states_at_the_fermi_level_per_eV_per_atom_of_its_element": {"Ti 3d": 0.75, "Mn 3d": 0.64, "Au 5d": 0.11}}, "ground_state": {"method": "r²SCAN", "program": "our DFT code", "energy_above_hull_meV_per_atom": 42, "magnetic_order": "antiferromagnetic"}, "notes_on_the_results": {"notes": ["Within 1.5 eV of the Fermi level the density of states, per eV and atom and averaged over about 0.1 eV, is highest (1.29) at +1.05 eV. Within 1.5 eV of the Fermi level it is lowest (0.66) at −1.45 eV."]}, "run_times": {"this_property": ["Our DFT code, r²SCAN single point with density of states (12 atoms, 432 k-points, 1,936-point k-mesh for the density of states, spin-polarised): 54 s on 16 vCPUs (AMD EPYC)."]}}